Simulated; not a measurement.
{"formula": "Cs2SrCoF6", "space_group": "Fm-3m", "property": "relaxed structure and formation energy", "method": {"name": "r²SCAN+U (U = 2.3 eV on Co)", "program": "dft", "known_error": "On oxides and halides with a U in our tests, it missed measured formation enthalpies by 0.03 eV per atom and volumes by 1% on average. Its competing phases and elements may have used any of our builds. Put on one zero, their energies agreed within 0.13 meV per atom in nine of ten, but about one magnetic run in fifty ended in another state."}, "notes": ["A learned potential took the relaxation's first steps, and DFT finished it. No distortion of lower symmetry was looked for, except any that an order of spins or orbitals brings, so the crystal may be unstable against one.", "The hull is built from a list of measured and predicted phases of these elements, in the same method. Most of those were relaxed by a learned potential and then loosely by DFT, which in a few left the potential's cell as it was.", "The energies of the metals with a U, and of O₂, F₂ and Cl₂, each have a shift that is fitted to measured formation enthalpies.", "In our tests on fluorides of Cr and Co, the method favoured the metal's higher valence by about 0.2 eV per metal atom, which bears on the energy above the hull.", "The formation energy is relative to bcc Cs, fcc Sr (ferromagnetic in r²SCAN, unlike the real metal; the moments lower that metal by about 8 meV per Sr atom), Co's fitted energy and F₂'s fitted energy.", "Our list of phases has no other structure of this formula, so none was compared.", "In our tests on five chlorides and bromides, the gap in r²SCAN with a U was up to 1.5 eV too narrow. We have tested no fluoride, whose gap may be several eV too narrow.", "r²SCAN+U can choose the wrong magnetic order, or give one to a crystal that really has none.", "With a U, an order of the d orbitals can distort a crystal far more than it really does."], "caution": "Some of these results are doubtful; see the notes after them.", "values": {"formation_energy_eV_per_atom": -3.182, "energy_above_hull_meV_per_atom": 14, "band_gap_eV": 4.0, "gap_is_direct": false, "least_direct_gap_eV": 4.06, "density_g_per_cm3": 4.89, "volume_Å3_per_atom": 17.88, "magnetic_order": "ferromagnetic", "kind_of_order_is_decided_in_this_method": false, "net_moment_μB_per_formula_unit": 3.0, "dimensions_of_bonding": 3, "is_polar": false, "nearest_neighbours_Å": {"Co–F": 2.07, "Sr–F": 2.4, "Cs–F": 3.17}, "neighbours": {"Cs": "12 F at 3.17 Å [CsF₁₂ cuboctahedron]", "Sr": "6 F at 2.40 Å [SrF₆ octahedron]", "Co": "6 F at 2.07 Å [CoF₆ octahedron]", "F": "1 Co at 2.07 Å, 1 Sr at 2.40 Å and 4 Cs at 3.17 Å"}, "shortest_distances_of_other_pairs_Å": {"Cs–Sr": 3.87, "Cs–Co": 3.87}, "lowest_mixture_of_other_formulas": [{"formula": "Cs2CoF4", "space_group": "I4/mmm", "share_of_atoms": 0.7, "formation_energy_eV_per_atom": -2.742, "structure_is_by_analogy": true}, {"formula": "SrF2", "space_group": "Fm-3m", "share_of_atoms": 0.3, "formation_energy_eV_per_atom": -4.254, "structure_is_from": "the Materials Project"}], "energy_above_that_mixture_meV_per_atom": 14}, "structure": {"cell": {"a": 8.943}, "sites": [["Cs", "8c", 0.25, 0.25, 0.25], ["Sr", "4a", 0, 0, 0], ["Co", "4b", 0.5, 0.5, 0.5], ["F", "24e", 0.2686, 0, 0]], "relaxed_in": "r²SCAN+U (U = 2.3 eV on Co)", "before_relaxation": {"source": "a calculated one from the Alexandria database", "space_group": "I4/mmm", "cell": {"a": 6.356, "c": 9.198}, "sites": [["Cs", "4d", 0, 0.5, 0.25], ["Sr", "2a", 0, 0, 0], ["Co", "2b", 0, 0, 0.5], ["F", "4e", 0, 0, 0.2631], ["F", "8h", 0.2709, 0.2709, 0]]}}, "notes_on_the_results": {"notes": ["Another state ties with parallel spins, which are shown by convention.", "The lowest orders that were compared lie within 1 meV per magnetic atom of each other, so in this method the crystal would order only below about 10 K, if at all, unless other pairs of spins couple more strongly.", "The crystal's relaxation began in space group I4/mmm with 10 atoms in the primitive cell, and ended within 0.03 Å of the higher symmetry of space group Fm-3m.", "Through its 6 F, Sr shares corners with 6 Co. Through its 6 F, Co shares corners with 6 Sr. That count leaves out Cs.", "The magnetic order is undecided, since the lowest states are too close to rank with confidence.", "Occupations of the d shells' natural orbitals, out of 1 for each spin, with U = 2.3 eV on Co: Co, majority 1.00 × 5 and minority 1.00 × 2, 0.08 × 2, 0.03.", "The electrons with a U may settle in several states, and this is the lowest that a search found in this cell. The orbitals with a U have less symmetry than the starting structure, and the atoms were free to follow.", "The band gap is indirect, from X to Γ. Both edges of the gap belong to the minority spin. The least direct gap within one spin lies at Γ."]}, "run_times": {"relaxation_and_ground_state": ["The learned potential PET-OMat, first guess at the structure, which DFT may not use (10 atoms): 6 s on 4 vCPUs (AMD EPYC).", "r²SCAN+U single point, 2 runs (10 atoms): 8 s (50 k-points, light settings) and 24 s (75 k-points, spin-polarised) on 4 vCPUs (Intel Xeon).", "r²SCAN+U search for the lowest filling of the orbitals, 2 runs (10 atoms, 16 k-points, spin-polarised, light settings): 17 s to 2.1 min each on 4 vCPUs (Intel Xeon).", "r²SCAN+U single point, 8 runs (spin-polarised): from 11 s (10 atoms, 3×3×3 k-mesh, light settings) to 29 s (20 atoms, 32 k-points, light settings) on 4 vCPUs (Intel Xeon), summing to 2.5 min.", "r²SCAN+U relaxation (10 atoms, 75 k-points, spin-polarised, 6 steps): 64 s on 4 vCPUs (Intel Xeon).", "r²SCAN+U relaxation, 3 runs (spin-polarised): from 26 s (20 atoms, 108 k-points, 2 steps) to 39 s (10 atoms, 6×6×6 k-mesh, 2 steps) on 16 vCPUs (Intel Xeon), summing to 93 s.", "r²SCAN+U single point with band energies, 2 runs (10 atoms, 6×6×6 k-mesh, spin-polarised): 13 s (bands at 32 k-points) and 17 s (bands at 60 k-points) on 16 vCPUs (Intel Xeon).", "Together these used 59 vCPU-minutes."]}}